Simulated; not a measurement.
{"formula": "Ba3FeO4", "space_group": "R-3c", "property": "band gap", "method": {"name": "HSE06, without phonons or spin–orbit coupling", "program": "dft", "known_error": "In our tests on 44 magnetic insulators of 3d metals, HSE06 missed the measured gap, mostly an edge of absorption, by 0.7 eV on average, and was usually too wide."}, "notes": ["Whether the gap is direct is judged in the zone of the magnetic cell, which is twice as large as the crystal's primitive cell and folds its bands.", "Excitations within a partly filled d shell can absorb light far below this gap.", "The remaining notes are on the crystal's structure and ground state.", "r²SCAN+U can choose the wrong magnetic order, or give one to a crystal that really has none."], "structure": {"cell": {"a": 7.905, "c": 16.714}, "sites": [["Ba", "18e", 0.418, 0, 0.25], ["Fe", "6a", 0, 0, 0.25], ["O", "6b", 0, 0, 0], ["O", "18e", 0.7637, 0, 0.25]], "relaxed_in": "r²SCAN+U (U = 2.5 eV on Fe)", "starting_structure": "a guess, made by putting other elements into another crystal's structure, and relaxing or resizing it with learned potentials"}, "values": {"band_gap_eV": 3.32, "gap_type": "indirect, but nearly direct", "least_direct_gap_eV": 3.33, "sizes_of_the_largest_moments_within_atomic_spheres_μB": {"Fe": 3.21, "O": 0.13}}, "ground_state": {"method": "r²SCAN+U", "program": "dft", "energy_above_hull_meV_per_atom": 0, "band_gap_eV": 2.66, "magnetic_order": "antiferromagnetic"}, "run_times": {"this_property": ["HSE06 single point with band energies (32 atoms, 16 k-points, bands at 2 k-points, spin-polarised): 40 s on 32 vCPUs (AMD EPYC)."]}}